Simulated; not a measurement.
{"formula": "MgRh2SnO6", "space_group": "R3", "property": "lattice thermal conductivity", "of": {"temperature_K": 600}, "method": {"name": "the phonons' Boltzmann equation with three-phonon, four-phonon and isotope scattering, and wave-like tunnelling between branches, on forces from r²SCAN", "program": "The DFT code, phono3py 4.13 and FourPhonon 1.3, with our own scripts for the force constants", "known_error": "In our test of r²SCAN near 300 K on 44 crystals that are bonded in three dimensions, it lay typically 13% above single crystals' measured values and 50% above polycrystals', and one in ten was off by a factor of 2."}, "notes": ["The conductivity is a mean over directions, for the perfect lattice as it is at 0 K, whether or not that survives to this temperature.", "The force constants were fitted to the forces in 142 randomly displaced supercells, with Born charges found by perturbation theory with r²SCAN.", "The strongest bonds set the cubic forces' share, which says little of a loosely held atom.", "The carriers' medians are weighted by the heat that each mode carries, and that of the free path needn't be the product of the other two. These medians follow whichever modes still carry the heat, so more scattering can raise them.", "Branches are counted from the lowest at each wavevector.", "The phonons' mesh has 1,089 wavevectors, and a listed mode's share of the heat is that of all its equivalent wavevectors together. The modes nearest Γ also stand for the longer waves that the mesh misses, so their shares, and those of the lowest frequencies, depend on the mesh.", "Tunnelling between branches is in the conductivity, and is left out of the shares of the heat and of the medians.", "The crystal is taken as perfectly ordered, and any mixing of its elements on one kind of site, as in a solid solution, would usually lower the conductivity, and greatly if their masses differ widely.", "An element's sites are numbered in the order in which the structure lists them.", "Wavevectors q are in the reciprocal axes of the conventional cell.", "The values leave out spin–orbit coupling.", "The remaining notes are on the crystal's structure and ground state.", "In our tests on compounds of Rh, Ir, Pd, Pt or Au with oxygen or a halogen, the gap in r²SCAN was typically 30 to 50% narrower than HSE06's, which may itself be too wide."], "structure": {"cell": {"a": 5.208, "c": 13.91}, "sites": [["Mg", "3a", 0, 0, 0], ["Rh", "3a", 0, 0, 0.2031], ["Rh", "3a", 0, 0, 0.7028], ["Sn", "3a", 0, 0, 0.5009], ["O", "9b", 0.0363, 0.6701, 0.2721], ["O", "9b", 0.0356, 0.3656, 0.7731]], "relaxed_in": "r²SCAN", "starting_structure": "a calculated one from the Alexandria database"}, "values": {"conductivity_W_per_m_K": 11, "conductivity_by_axis_W_per_m_K": {"a": 10, "b": 10, "c": 12}, "isotopically_pure_conductivity_W_per_m_K": 11, "conductivity_in_100_nm_grains_W_per_m_K": 6.4, "conductivity_by_axis_within_one_100_nm_grain_W_per_m_K": {"a": 6.3, "b": 6.3, "c": 6.6}, "frequency_below_which_heat_is_carried_in_100_nm_grains_cm-1": {"50%": 95, "90%": 201}, "percent_of_heat_by_the_lowest_three_branches_in_100_nm_grains": 84, "lattice_thermal_diffusivity_mm2_per_s": 3.1, "isochoric_heat_capacity_MJ_per_m3_K": 3.49, "heat_carriers": {"median_free_path_nm": 59, "median_speed_km_per_s": 3.4, "median_lifetime_ps": 14, "percent_of_heat_capacity_that_carries_half_the_heat": 0.69}, "frequency_below_which_heat_is_carried_cm-1": {"50%": 76, "90%": 151}, "percent_of_heat_by_frequency_cm-1": {"0 to 25": 4, "25 to 50": 28, "50 to 75": 17, "75 to 100": 22, "100 to 125": 13, "125 to 150": 5, "150 to 175": 3, "175 to 200": 1, "200 to 225": 2, "over 225": 4}, "percent_of_heat_by_branch": {"1": 40, "2": 22, "3": 28, "4": 2, "5": 1, "6": 1, "7 to 30": 6}, "modes_that_carry_the_most_heat": [{"branch": 3, "at": "q = (1/11, 0, 0)", "equivalent_wavevectors": 6, "frequency_cm-1": 47, "speed_km_per_s": 6.9, "lifetime_ps": 41, "percent_of_heat": 6.2}, {"branch": 1, "at": "q = (1/11, 0, 1/3)", "equivalent_wavevectors": 6, "frequency_cm-1": 33, "speed_km_per_s": 3.2, "lifetime_ps": 110, "percent_of_heat": 3.7}, {"branch": 1, "at": "q = (1/11, 0, 0)", "equivalent_wavevectors": 6, "frequency_cm-1": 24, "speed_km_per_s": 3.6, "lifetime_ps": 87, "percent_of_heat": 3.6}, {"branch": 3, "at": "q = (0, 0, 1/3)", "equivalent_wavevectors": 2, "frequency_cm-1": 49, "speed_km_per_s": 6.0, "lifetime_ps": 57, "percent_of_heat": 3.0}, {"branch": 1, "at": "q = (0, 1/11, 1/3)", "equivalent_wavevectors": 6, "frequency_cm-1": 33, "speed_km_per_s": 3.3, "lifetime_ps": 77, "percent_of_heat": 2.8}, {"branch": 1, "at": "q = (1/11, 1/11, 0)", "equivalent_wavevectors": 6, "frequency_cm-1": 39, "speed_km_per_s": 3.4, "lifetime_ps": 77, "percent_of_heat": 2.3}, {"branch": 2, "at": "q = (0, 1/11, 1/3)", "equivalent_wavevectors": 6, "frequency_cm-1": 39, "speed_km_per_s": 3.8, "lifetime_ps": 44, "percent_of_heat": 2.1}, {"branch": 3, "at": "q = (1/11, 0, 1/3)", "equivalent_wavevectors": 6, "frequency_cm-1": 71, "speed_km_per_s": 6.5, "lifetime_ps": 15, "percent_of_heat": 2.1}], "heat_capacity_weighted_anharmonic_linewidth_percent_of_frequency": 1.6, "cubic_forces_at_classical_thermal_displacements_percent_of_harmonic": 19, "four_phonon_percent_of_heat_carrying_phonons_scattering": 5, "tunnelling_percent_of_conductivity": 2}, "ground_state": {"method": "r²SCAN", "program": "dft", "energy_above_hull_meV_per_atom": 19, "magnetic_order": "none"}, "notes_on_the_results": {"notes": ["The conductivity would be 5% higher without four-phonon scattering, and unchanged in the relaxation-time approximation.", "Our own correction for the longest sound waves, which phono3py's mesh samples poorly, gives 12% of the conductivity.", "The grains' walls are taken to scatter every phonon. The conductivity in grains includes 0.25 W/(m K) of tunnelling, which was calculated again with the walls' scattering added to the modes' widths. The values by axis within one grain include tunnelling.", "By the fitted force constants, the lowest optical mode at Γ is 177 cm⁻¹, moving the atoms mostly along c, with 50% of its kinetic energy on Sn and 41% on Rh (41% on Rh1); and the lowest mode of the waves that double the cell, at q = (0, 1/2, 1), is 112 cm⁻¹, with 46% of its kinetic energy on Sn, 34% on Rh (20% on Rh2 and 14% on Rh1) and 17% on O. A mode can be low because its atoms are heavy, so these shares needn't show which atom is held most loosely.", "A separate calculation of its harmonic spectrum, by frozen waves, found no imaginary mode at its own wavevectors."]}, "run_times": {"this_property": ["Drawing of randomly displaced supercells: 1 s on 4 vCPUs (Intel Xeon).", "r²SCAN single point, 76 runs: from 6 s (50 atoms, 12 k-points) to 42 s (50 atoms, 16 k-points) on 16 vCPUs, summing to 17 min.", "r²SCAN single point, 70 runs: from 10 s (30 atoms, 18 k-points) to 56 s (40 atoms, 16 k-points) on 4 vCPUs, summing to 31 min.", "r²SCAN DFPT permittivity and Born charges with their ground state (10 atoms, 5×5×5 k-mesh, further k-points of its own for the field's response): 16 s on 16 vCPUs (Intel Xeon).", "phono3py and FourPhonon, phonon Boltzmann transport with three-phonon scattering and randomly sampled four-phonon processes, after a fit of force constants to given forces (10 atoms, 1,089 three-phonon q-points): 3.5 min on 16 vCPUs (AMD EPYC).", "Together these used 7.5 vCPU-hours."]}}